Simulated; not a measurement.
{"material": "amorphous Si₆₇La₂₇Ba₆ oxide", "family": "optical oxide films and glasses", "design": {"base": "Si", "second": "La", "second_percent": 27, "third": "Ba", "third_percent": 6, "fourth": null, "fourth_percent": 0}, "nominal_atomic_percent": {"Ba": 2.14, "La": 9.63, "O": 64.35, "Si": 23.89}, "method": "One cell of this glass, which learned potentials quenched from the melt and DFT then relaxed. One cell's values scatter about the glass's. Springs kept the hot anions from pairing. So fast a quench leaves more disorder than a real glass has, and the composition may really crystallise or unmix. VASP then calculated the cells in r²SCAN+rVV10 at one k-point, without spin. A cell counts as relaxed if no force is over 0.15 eV/Å. A learned potential proposes how the ions follow a strain or a field, and directions in which it slides are pinned. That can leave one cell's modulus a fifth too high. The moduli are Voigt's averages, an upper bound. Neighbours are counted within 1.32 times the cation's usual distance to its three nearest anions, and their means are over the cations. The mean bond length averages each kind of bond's median. The formation energy is from the elements' crystals and molecules, whose runs had their own cutoff and k-meshes, with no correction. The electrons' responses are plain r²SCAN's. The spectrum is of independent electrons on a finer mesh, with the empty bands raised by HSE06's shift. Tauc's line is fitted where α is 30,000 to 200,000 per cm, and no gap is given where it ends well below the cells' lowest transitions. The index is at 633 nm, from ε∞ in a finite field, with that spectrum's dispersion.", "check_against_measurements": {"summary": "Against measurements on dense films and bulk glasses of oxides and oxynitrides, this method's mean error, and its root-mean-square error in a change, were: density 1% low and 5% (45 cases); Young's modulus 18% low and 21% (29 cases); index 1% high and 3% (34 cases); dielectric constant κ 3% low and 37% (76 cases); Tauc gap 13% low and 23% (31 cases, and 1 with no value). Over amorphous materials of all sorts, they were 1% high and 2% for 50 bond lengths, and 1% high and 13% for 53 coordination numbers. No formation energy or thermal conductivity was compared.", "properties": {"density": {"bar": "met", "least_change_taken_as_resolved": "12%"}, "Young's modulus": {"bar": "missed, with an error in a change of 21% (23% among films), against a bar of 11% and 64% for predicting no change", "least_change_taken_as_resolved": "26%"}, "refractive index": {"bar": "missed, with an error in a change of 4.1% among films, against a bar of 3.5% and 19% for predicting no change", "least_change_taken_as_resolved": "7%"}, "dielectric constant κ": {"bar": "missed, with an error in a change of 37% (45% among films), against a bar of 15% and 90% for predicting no change", "least_change_taken_as_resolved": "57%"}, "Tauc gap": {"bar": "missed, with an error in a change of 23%, against a bar of 9% and 39% for predicting no change", "least_change_taken_as_resolved": "26%"}, "mean bond length": {"bar": "missed, with an error in a change of 2.7% among films, against a bar of 2% and 22% for predicting no change", "least_change_taken_as_resolved": "4%"}, "mean coordination number": {"bar": "missed, with an error in a change of 13% (15% among films), against a bar of 10% and 69% for predicting no change", "least_change_taken_as_resolved": "17%"}}}, "atoms_in_the_cell": {"Ba": 2, "La": 10, "O": 65, "Si": 24}, "density_g_per_cm3": 3.931, "youngs_modulus_gpa": 74.816, "mean_coordination": 5.194, "mean_bond_length_angstrom": 2.1, "formation_energy_ev_per_atom": -3.258, "static_dielectric_constant": 9.213, "refractive_index": 1.7, "tauc_gap_ev": 6.563, "bulk_modulus_gpa": 60.748, "shear_modulus_gpa": 28.893, "electronic_dielectric_constant": 2.848, "hse06_gap_between_levels_at_gamma_ev": 5.891, "failures": [], "structure_from_the_learned_potential": {"cubic_cell_side_angstrom": 11.266, "positions_angstrom": {"Ba": [[3.849, 7.528, 0.119], [7.166, 4.434, 0.486]], "La": [[7.476, 8.041, 5.46], [8.649, 8.337, 1.665], [9.608, 9.732, 9.331], [0.379, 11.116, 2.247], [2.308, 1.796, 5.433], [11.005, 5.12, 5.861], [5.432, 1.443, 8.048], [10.294, 2.298, 8.594], [3.97, 10.853, 2.369], [2.171, 7.686, 3.776]], "O": [[8.383, 2.819, 10.002], [1.815, 8.907, 1.407], [6.459, 1.583, 5.64], [5.21, 9.103, 6.787], [2.085, 0.491, 3.559], [0.656, 2.012, 10.11], [4.331, 8.149, 2.622], [8.9, 2.858, 5.384], [4.145, 3.113, 6.815], [2.713, 9.63, 7.674], [0.901, 7.591, 10.452], [9.855, 1.88, 2.946], [2.505, 6.023, 2.008], [3.964, 4.023, 0.57], [2.947, 5.432, 7.195], [9.469, 0.499, 10.325], [9.313, 7.788, 4.059], [10.596, 9.301, 0.375], [1.165, 0.534, 6.988], [5.499, 7.557, 8.92], [6.914, 8.702, 3.183], [6.092, 6.447, 3.874], [3.969, 0.229, 6.498], [0.811, 10.692, 9.377], [1.937, 0.325, 0.529], [7.504, 5.815, 9.026], [9.084, 5.666, 1.471], [4.268, 5.023, 5.0], [7.587, 8.806, 7.821], [10.137, 0.538, 5.06], [0.145, 2.884, 4.856], [0.21, 9.261, 3.735], [1.451, 5.317, 4.264], [10.951, 5.309, 10.881], [5.655, 10.15, 9.154], [9.258, 0.175, 7.561], [4.985, 2.732, 9.795], [5.059, 5.317, 9.935], [7.403, 1.116, 3.403], [5.526, 5.482, 7.261], [5.293, 4.182, 2.709], [9.906, 9.367, 6.03], [0.276, 7.36, 5.505], [5.24, 10.03, 0.484], [3.218, 9.222, 5.071], [6.752, 4.146, 4.931], [8.12, 1.781, 1.058], [0.912, 5.879, 8.535], [9.873, 6.996, 9.106], [11.153, 7.102, 1.577], [5.384, 10.839, 4.194], [2.693, 4.217, 9.543], [6.349, 7.002, 1.261], [7.704, 9.427, 10.805], [4.565, 1.763, 1.953], [0.274, 4.512, 2.059], [7.177, 3.088, 7.455], [9.12, 10.747, 2.155], [9.803, 4.586, 8.087], [2.827, 0.67, 9.168], [8.758, 6.415, 6.653], [1.081, 3.573, 7.366], [2.676, 3.462, 2.806], [7.782, 10.635, 5.401], [6.813, 0.637, 10.403]], "Si": [[8.598, 0.96, 2.361], [8.916, 5.913, 8.169], [10.647, 5.562, 1.218], [5.836, 7.616, 2.66], [10.597, 8.452, 4.807], [4.123, 3.951, 10.238], [10.085, 2.085, 4.554], [6.672, 0.337, 4.606], [1.915, 10.976, 8.131], [1.923, 4.648, 8.191], [8.221, 1.419, 10.733], [6.04, 8.92, 8.183], [4.248, 4.688, 6.589], [5.609, 4.912, 4.106], [4.087, 3.25, 2.008], [6.361, 10.334, 10.675], [3.767, 9.883, 6.393], [9.287, 10.877, 6.075], [5.921, 5.998, 8.732], [1.566, 0.719, 10.303], [1.745, 4.824, 2.754], [0.552, 8.294, 0.647], [7.331, 2.967, 5.899], [0.013, 6.404, 9.744]]}}, "structure_relaxed_by_dft": {"cubic_cell_side_angstrom": 11.258, "positions_angstrom": {"Ba": [[3.843, 7.497, 0.118], [7.17, 4.435, 0.472]], "La": [[7.472, 8.036, 5.447], [8.649, 8.327, 1.673], [9.599, 9.722, 9.316], [0.362, 11.126, 2.244], [2.304, 1.772, 5.436], [10.994, 5.131, 5.849], [5.431, 1.44, 8.059], [10.307, 2.298, 8.576], [3.954, 10.829, 2.346], [2.159, 7.682, 3.757]], "O": [[8.398, 2.826, 9.99], [1.824, 8.909, 1.421], [6.447, 1.601, 5.637], [5.204, 9.077, 6.772], [2.073, 0.488, 3.56], [0.686, 2.022, 10.092], [4.324, 8.142, 2.614], [8.896, 2.864, 5.393], [4.137, 3.114, 6.804], [2.7, 9.591, 7.667], [0.914, 7.587, 10.454], [9.84, 1.897, 2.948], [2.508, 6.001, 1.986], [3.961, 4.019, 0.579], [2.948, 5.442, 7.197], [9.483, 0.498, 10.322], [9.304, 7.787, 4.051], [10.59, 9.289, 0.387], [1.145, 0.515, 6.992], [5.498, 7.555, 8.922], [6.905, 8.716, 3.175], [6.089, 6.453, 3.861], [3.958, 0.21, 6.513], [0.813, 10.675, 9.382], [1.943, 0.319, 0.533], [7.506, 5.815, 9.029], [9.081, 5.659, 1.503], [4.272, 5.031, 4.992], [7.588, 8.805, 7.807], [10.116, 0.542, 5.056], [0.152, 2.882, 4.858], [0.197, 9.272, 3.722], [1.443, 5.324, 4.252], [10.942, 5.311, 10.88], [5.66, 10.152, 9.131], [9.228, 0.182, 7.561], [4.972, 2.714, 9.804], [5.06, 5.304, 9.929], [7.386, 1.123, 3.401], [5.527, 5.484, 7.254], [5.299, 4.174, 2.709], [9.888, 9.366, 6.026], [0.279, 7.367, 5.501], [5.233, 10.02, 0.47], [3.199, 9.208, 5.059], [6.77, 4.164, 4.929], [8.112, 1.784, 1.052], [0.91, 5.878, 8.527], [9.866, 6.999, 9.107], [11.166, 7.088, 1.589], [5.347, 10.853, 4.19], [2.689, 4.22, 9.543], [6.354, 7.005, 1.249], [7.702, 9.414, 10.784], [4.572, 1.75, 1.957], [0.281, 4.477, 2.051], [7.167, 3.099, 7.47], [9.113, 10.749, 2.159], [9.805, 4.585, 8.078], [2.837, 0.647, 9.158], [8.751, 6.419, 6.648], [1.083, 3.568, 7.359], [2.687, 3.45, 2.823], [7.756, 10.637, 5.395], [6.823, 0.636, 10.389]], "Si": [[8.582, 0.972, 2.361], [8.912, 5.911, 8.166], [10.643, 5.547, 1.23], [5.834, 7.619, 2.648], [10.586, 8.457, 4.804], [4.117, 3.945, 10.24], [10.075, 2.092, 4.559], [6.644, 0.349, 4.603], [1.914, 10.944, 8.127], [1.923, 4.647, 8.186], [8.233, 1.422, 10.718], [6.036, 8.911, 8.169], [4.244, 4.693, 6.582], [5.616, 4.917, 4.1], [4.096, 3.241, 2.012], [6.36, 10.327, 10.657], [3.757, 9.855, 6.388], [9.26, 10.872, 6.072], [5.921, 5.993, 8.731], [1.58, 0.717, 10.294], [1.748, 4.808, 2.749], [0.562, 8.288, 0.658], [7.324, 2.981, 5.912], [0.019, 6.403, 9.742]]}}, "run_times": ["melt and quench on the learned potential PET-MAD-S 1.6 (with VASP's single points, to correct its pressure), 6 runs (98 to 104 atoms): 7,588 to 11,024 s each on 4 vCPUs (AMD EPYC).", "r²SCAN+rVV10 relaxation in VASP, 6 runs (98 to 104 atoms): 388 to 2,863 s each on 16 vCPUs (AMD EPYC).", "r²SCAN response to a field in VASP, 4 runs (101 to 104 atoms): 1,734 to 2,878 s each on 16 vCPUs (AMD EPYC).", "r²SCAN response to a field in VASP (again, by damped steps, as the Born charges had missed their sum rule) (101 atoms): 2,984 s on 16 vCPUs (AMD EPYC).", "r²SCAN+rVV10 force constants in VASP, 4 runs (101 to 104 atoms): 960 to 1,885 s each on 16 vCPUs (AMD EPYC).", "r²SCAN+rVV10 elastic constants in VASP, 6 runs (98 to 104 atoms): 964 to 1,851 s each on 16 vCPUs (AMD EPYC, Intel Xeon).", "HSE06 levels in VASP, 4 runs (101 to 104 atoms): 243 to 637 s each on 16 vCPUs (AMD EPYC).", "r²SCAN optical spectrum in VASP, 4 runs (101 to 104 atoms): 883 to 1,137 s each on 16 vCPUs (AMD EPYC)."]}